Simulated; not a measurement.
{"formula": "V12Ga3As", "space_group": "Pmmm", "property": "electric field gradients and quadrupole couplings", "method": {"name": "r²SCAN", "program": "dft", "known_error": "In our tests on 74 crystals, none a known magnet or with a U, 83 quadrupole couplings lay typically 10% from the measured ones, but small ones can be far off, and in four salts with nearly degenerate d orbitals Fe's Mössbauer splittings were mostly 1.6 to 3 times too large."}, "notes": ["The gradients are for atoms at rest. Vzz is the tensor's principal value of largest size. A coupling is the size of eQVzz/h, for the isotope's tabulated quadrupole moment Q (Stone, IAEA, INDC(NDS)-0833, 2021). A site's number counts its element's sites in the structure's order.", "The gradients are those of the magnetic state, whose order, uneven filling of the orbitals or slight distortion can give a site a gradient or an asymmetry that the structure's symmetry forbids. Where it makes a site's atoms differ, the largest is given. An NQR line leaves out the hyperfine field of that order, which would split it.", "The remaining notes are on the crystal's structure and ground state.", "r²SCAN can give a metal moments that are too large, or that the real one lacks, and can choose the wrong order."], "caution": "Some of these results are doubtful; see the notes after them.", "structure": {"cell": {"a": 4.764, "b": 4.747, "c": 9.52}, "sites": [["V", "2m", 0, 0.2514, 0], ["V", "2n", 0, 0.2564, 0.5], ["V", "2s", 0.5, 0, 0.1247], ["V", "2s", 0.5, 0, 0.3752], ["V", "4x", 0.2492, 0.5, 0.2543], ["Ga", "1f", 0.5, 0.5, 0], ["Ga", "2q", 0, 0, 0.2518], ["As", "1h", 0.5, 0.5, 0.5]], "relaxed_in": "r²SCAN", "starting_structure": "a calculated one from the Alexandria database"}, "values": {"sites": {"V1": {"Vzz_1e21_V_per_m2": 2.32, "asymmetry": 0.08, "isotope": "51V", "quadrupole_coupling_size_MHz": 2.91, "highest_NQR_line_MHz": 0.624}, "V2": {"Vzz_1e21_V_per_m2": -2.13, "asymmetry": 0.25, "isotope": "51V", "quadrupole_coupling_size_MHz": 2.67, "highest_NQR_line_MHz": 0.569}, "V3": {"Vzz_1e21_V_per_m2": 2.04, "asymmetry": 0.16, "isotope": "51V", "quadrupole_coupling_size_MHz": 2.56, "highest_NQR_line_MHz": 0.547}, "V4": {"Vzz_1e21_V_per_m2": -1.83, "asymmetry": 0.02, "isotope": "51V", "quadrupole_coupling_size_MHz": 2.3, "highest_NQR_line_MHz": 0.494}, "V5": {"Vzz_1e21_V_per_m2": -1.4, "asymmetry": 0.73, "isotope": "51V", "quadrupole_coupling_size_MHz": 1.76, "highest_NQR_line_MHz": 0.355}, "Ga1": {"Vzz_1e21_V_per_m2": 1.06, "asymmetry": 0.83, "isotope": "69Ga", "quadrupole_coupling_size_MHz": 4.4, "highest_NQR_line_MHz": 2.44}, "Ga2": {"Vzz_1e21_V_per_m2": 0.53, "asymmetry": 0.55, "isotope": "69Ga", "quadrupole_coupling_size_MHz": 2.18, "highest_NQR_line_MHz": 1.14}, "As": {"Vzz_1e21_V_per_m2": -1.13, "asymmetry": 0.03, "Vzz_axis": "along c", "isotope": "75As", "quadrupole_coupling_size_MHz": 8.47, "highest_NQR_line_MHz": 4.23}}}, "ground_state": {"method": "r²SCAN", "program": "dft", "energy_above_hull_meV_per_atom": 37, "magnetic_order": "antiferromagnetic", "kind_of_order_is_decided_in_this_method": false}, "notes_on_the_results": {"notes": ["By Löwdin's projections, As's p orbital along the axis of Vzz holds 1.31 electrons, and the two across it 1.30 each on average. These counts move charge from anions to cations, so they compare only between sites with like neighbours, and to about 0.03 electron. In our tests an imbalance of under 0.2 electron followed the gradient poorly.", "At V1, V2, V3, V4, V5, Ga1 and Ga2, a coarser mesh of k-points may change the gradient by up to a quarter, or by 0.04 × 10²¹ V/m² where it is small.", "Where the asymmetry is near 1, Vzz's sign and axis say little.", "The remaining notes are on the crystal's structure and ground state.", "The magnetic order is undecided, since the lowest states are too close to rank with confidence."]}, "run_times": {"this_property": ["r²SCAN single point with electric field gradients, 2 runs (32 atoms, spin-polarised): 2.6 min (108 k-points) and 5.1 min (256 k-points) on 16 vCPUs (AMD EPYC).", "r²SCAN single point (32 atoms, 216 k-points, spin-polarised): 5.2 min on 16 vCPUs (AMD EPYC).", "Together these used 3.4 vCPU-hours."]}}